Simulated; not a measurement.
{"formula": "SrPbCl4", "space_group": "I4_1/amd", "property": "electric field gradients and quadrupole couplings", "method": {"name": "r²SCAN+rVV10", "program": "dft", "known_error": "In our tests on 74 crystals, 83 quadrupole couplings of various elements lay typically 10% from the measured ones, and within 25% four times in five, though small ones can be far off."}, "notes": ["The gradients are for atoms at rest. Vzz is the tensor's principal value of largest size. A coupling is the size of eQVzz/h, for the isotope's tabulated quadrupole moment Q (Stone, IAEA, INDC(NDS)-0833, 2021).", "Spin–orbit coupling is left out, which can move the gradients at and beside Pb. In our tests it moved some heavy elements' by next to nothing, and Bi's in Bi₂Se₃ by over half.", "We haven't compared a gradient at Pb with measurement, so the known error doesn't cover it.", "The remaining notes are on the crystal's structure and ground state.", "Without spin–orbit coupling, the gap in r²SCAN+rVV10 of a halide of Tl or Pb is typically about 10% too narrow.", "With spin–orbit coupling a gap in r²SCAN+rVV10 is usually too narrow, so it needn't be nearer the real one than the gap without."], "caution": "Some of these results are doubtful; see the notes after them.", "values": {"sites": {"Sr": {"Vzz_1e21_V_per_m2": 0.068, "asymmetry": 0.0, "isotope": "87Sr", "quadrupole_coupling_size_MHz": 0.505, "highest_NQR_line_MHz": 0.084}, "Pb": {"Vzz_1e21_V_per_m2": 0.006, "asymmetry": 0.0}, "Cl": {"Vzz_1e21_V_per_m2": -1.89, "asymmetry": 0.98, "isotope": "35Cl", "quadrupole_coupling_size_MHz": 3.73, "highest_NQR_line_MHz": 2.15}}}, "structure": {"origin_choice": 2, "cell": {"a": 6.954, "c": 13.906}, "sites": [["Sr", "4a", 0, 0.75, 0.125], ["Pb", "4b", 0, 0.25, 0.375], ["Cl", "16f", 0.2495, 0, 0]], "relaxed_in": "r²SCAN+rVV10", "starting_structure": "a calculated one from the Alexandria database"}, "ground_state": {"method": "r²SCAN+rVV10", "program": "dft", "energy_above_hull_meV_per_atom": 20, "magnetic_order": "none"}, "notes_on_the_results": {"notes": ["By Löwdin's projections, Cl's p orbital along the axis of Vzz holds 1.86 electrons, and the two across it 1.82 each on average. These counts move charge from anions to cations, so they compare only between sites with like neighbours, and to about 0.03 electron. In our tests an imbalance of under 0.2 electron followed the gradient poorly.", "Where the asymmetry is near 1, Vzz's sign and axis say little."]}, "run_times": {"this_property": ["r²SCAN+rVV10 single point with electric field gradients (12 atoms, 147 k-points): 26 s on 4 vCPUs (Intel Xeon).", "r²SCAN+rVV10 single point (12 atoms, 147 k-points): 47 s on 4 vCPUs (Intel Xeon).", "Together these used 4.9 vCPU-minutes."]}}